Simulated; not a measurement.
{"formula": "Y2FeSn2", "space_group": "C2/m", "property": "magnetic ground state among collinear orders", "method": {"name": "r²SCAN", "program": "dft", "known_error": "On metals of V to Ni other than oxides and halides in our tests, it told rightly whether a magnet has a net moment or is an antiferromagnet in 82 of 96, made strong magnets' net moments 14% too large on average, and gave moments to 13 of 22 that have no magnetic order. Its competing phases and elements may have used any of our builds. Put on one zero, their energies agreed within 0.13 meV per atom in nine of ten, but about one magnetic run in fifty ended in another state."}, "notes": ["The moments are spins alone, and a site's is that within a sphere whose radius is about 0.4 of its atom's shortest bond.", "A label such as Y1 counts that element's sites, in the structure's order.", "The values with spin–orbit coupling rest on a further run, with no atom moved and the spins started along c. All the others leave it out.", "r²SCAN puts the magnetic metals Cr, Fe and Co too low in energy beside many of their compounds, so one that has been made can seem unstable, most of all where that element is among its competing phases.", "Plain r²SCAN's moments in the antiferromagnetic metals that we tested were about right where the measured ones are large, but 1 to 2 μB too high where those are about 2 μB or less. Plain r²SCAN also gives moments, small or large, to many metals that have no magnetic order."], "caution": "Some of these results are doubtful; see the notes after them.", "structure": {"cell": {"a": 11.165, "b": 4.488, "c": 10.927, "beta": 117.89}, "sites": [["Y", "4i", -0.0077, 0, 0.1659], ["Y", "4i", 0.184, 0, 0.6073], ["Fe", "4i", 0.2847, 0, 0.1437], ["Sn", "4i", 0.3453, 0, 0.9297], ["Sn", "4i", 0.4773, 0, 0.624]], "relaxed_in": "r²SCAN", "starting_structure": "a guess, made by putting other elements into a known structure and scaling its cell"}, "values": {"magnetic_order": "antiferromagnetic", "kind_of_order_is_decided_in_this_method": true, "net_moment_μB_per_formula_unit": 0.0, "site_moments_μB": {"Y1": [0.07, -0.07], "Fe": [2.75, -2.75]}, "with_spin_orbit": {"sizes_of_spin_moments_μB": {"Fe": 2.75}}, "without_it_on_the_same_k_points": {"sizes_of_spin_moments_μB": {"Fe": 2.75}}, "list_of_orders": [{"order": "the ground state's order (spins opposed in half of the Fe–Fe pairs at 3.64 Å, none at 5.63 Å, none at 6.84 Å and all at 7.00 Å)", "energy_meV_per_magnetic_atom": -13.3}, {"order": "spins opposed in half of the Fe–Fe pairs at 3.64 Å, none at 5.63 Å, all at 6.84 Å and all at 7.00 Å", "energy_meV_per_magnetic_atom": -6.8}, {"order": "spins opposed in half of the Fe–Fe pairs at 3.64 Å, all at 5.63 Å, none at 6.84 Å and all at 7.00 Å", "energy_meV_per_magnetic_atom": -0.5}, {"order": "parallel spins", "energy_meV_per_magnetic_atom": 0}, {"order": "spins opposed in all of the Fe–Fe pairs at 3.64 Å, all at 5.63 Å, all at 6.84 Å and none at 7.00 Å", "energy_meV_per_magnetic_atom": 0.3}]}, "ground_state": {"method": "r²SCAN", "program": "dft", "energy_above_hull_meV_per_atom": 117}, "notes_on_the_results": {"notes": ["By their coarse meshes of k-points, the list's energies can be several meV off.", "Spins are opposed in half of the Fe–Fe pairs at 3.64 Å and in all at 4.49 Å.", "This is the lowest state found from 16 collinear starts. The list's distances and energies, per Fe, are from rougher runs with fewer k-points, on the structure relaxed from parallel spins. With the two compared states relaxed and with the full k-points, this state lies 24 meV per Fe below parallel spins. The list leaves out further states, from +1.6 up.", "In its magnetic order, a distortion shifts atoms by up to 0.02 Å, which is averaged out in the structure that is given."]}}